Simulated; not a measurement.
{"formula": "AlTi4N3", "space_group": "P6_3/mmc", "property": "relaxed structure and ground state", "method": {"name": "r²SCAN+D3", "program": "dft", "in_general": "The crystal is relaxed with density functional theory in a plane-wave PAW code, using r²SCAN+D3, with spin. That is r²SCAN, a meta-GGA functional, with the D3(BJ) correction for dispersion forces. DFT starts from a learned potential's guess (PET-MAD or PET-OMat) where that lies near the starting structure, and from the starting structure too where the guess goes far. A few collinear magnetic orders are tried wherever a moment survives, and the relaxation keeps the starting symmetry unless such an order lowers it. All this is at 0 K, for perfectly ordered crystals, without zero-point energy, spin–orbit coupling or a Hubbard U. D3 adds an attraction between pairs of atoms, whose strength goes by their elements and their numbers of neighbours. It is used with Becke–Johnson damping and without its three-body term. D4 has one, but its pair terms differ too, since they depend on charges and have other fitted numbers. In the binding between layers, chains or molecules, that difference outweighed the triples in about half of 38 crystals that we compared. For some elements the pairs' strength can change abruptly with the number of neighbours, which put steps of up to 75 meV per atom in the energies of their measured crystals as we scaled the cells. Such steps turned up with Cr, Mn, Fe, Co, Ni, Ge, Mo, Tc, Ru, Pd, In, Sn, W, Re, Tl and Pb, though seldom with some of them."}, "structure": {"cell": {"a": 2.966, "c": 23.285}, "sites": [["Al", "2c", "1/3", "2/3", 0.25], ["Ti", "4e", 0, 0, 0.1547], ["Ti", "4f", "1/3", "2/3", 0.054], ["N", "2a", 0, 0, 0], ["N", "4f", "1/3", "2/3", 0.6054]], "relaxed_in": "r²SCAN+D3", "starting_structure": "a measured one from the Crystallography Open Database", "before_relaxation": {"space_group": "P6_3/mmc", "cell": {"a": 2.991, "c": 23.396}, "sites": [["Al", "2c", "1/3", "2/3", 0.25], ["Ti", "4e", 0, 0, 0.1547], ["Ti", "4f", "1/3", "2/3", 0.0542], ["N", "2a", 0, 0, 0], ["N", "4f", "1/3", "2/3", 0.605]]}}, "values": {"volume_Å3_per_atom": 11.08, "density_g_per_cm3": 4.88, "formation_energy_eV_per_atom": -1.693, "band_gap_eV": 0.0, "magnetic_order": "none"}, "measured": ["Measured at an unlisted temperature: a = 2.991 Å and c = 23.396 Å (Rawn et al., Materials Research Bulletin 35, 1785, 2000; COD 1526338). The relaxed volume is 2.1% smaller. In the measured cell, the relaxed fractional coordinates put every atom within 0.01 Å of its measured place."], "notes_on_the_results": {"notes": ["Relaxed AlTi₄N₃: space group P6_3/mmc, 16 atoms in the primitive cell, 11.08 Å³ per atom, 4.88 g/cm³", "Neighbours: Al has 6 Ti at 2.80 Å and 6 Al at 2.97 Å [anticuboctahedron]. Ti1 has 3 N at 2.06 Å, 3 Al at 2.80 Å and 9 Ti (3 at 2.90 and 6 at 2.97 Å). Ti2 has 6 N (3 at 2.09 and 3 at 2.12 Å) and 12 Ti (3 at 2.90, 6 at 2.97 and 3 at 3.04 Å) [TiN₆ octahedron]. N1 has 6 Ti at 2.12 Å. N2 has 6 Ti (3 at 2.06 and 3 at 2.09 Å).", "Formation energy: −1.693 eV per atom, from fcc Al (space group Fm-3m), ω-Ti (space group P6/mmm; r²SCAN+D3 puts this form 22 meV per atom lower than hcp Ti) and N₂ molecules.", "Magnetism: no moments. No lower state came from starting with parallel spins.", "Band gap (r²SCAN+D3): none, as the valence and conduction bands overlap, by at least 0.35 eV. The density of states at the Fermi level, averaged over about 0.1 eV, is 0.14 per eV per atom."]}, "run_times": {"this_calculation": ["r²SCAN+D3 single point, 4 runs (16 atoms): from 7 s (288 k-points, light settings) to 42 s (288 k-points, spin-polarised, light settings) on 4 vCPUs, summing to 1.8 min.", "r²SCAN+D3 single point (16 atoms, 867 k-points): 5 s on 16 vCPUs (AMD EPYC).", "r²SCAN+D3 relaxation (16 atoms, 294 k-points, 7 steps): 18 s on 16 vCPUs (AMD EPYC).", "r²SCAN+D3 single point with band energies, 2 runs (16 atoms, 338 k-points): 7 s (bands at 122 k-points) and 12 s (bands at 363 k-points) on 16 vCPUs (AMD EPYC).", "r²SCAN+D3 single point with band energies, 2 runs (16 atoms, 338 k-points): 11 s (bands at 24 k-points) and 11 s (bands at 14 k-points) on 4 vCPUs (AMD EPYC).", "s-dftd3, D3 dispersion energies at several volumes (16 atoms): 2 s on 4 vCPUs (AMD EPYC).", "Together these used 20 vCPU-minutes."]}}